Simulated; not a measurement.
{"formula": "AlP", "crystal": "AlP", "space_group": "F-43m", "property": "how much a point defect lowers the lattice thermal conductivity", "of": {"defect": "Sb on Al's site", "site": "4a (0, 0, 0)", "charge": 0, "unpaired_electrons": 0, "guest's_distance_from_that_site_in_r²SCAN_Å": 0.0, "masses_amu": {"Sb": 121.8, "Al": 27.0}, "1e20_per_cm3_as_percent_of_the_atoms": 0.2}, "series": ["Defects on Al's site in AlP, at a charge of 0, as scatterers of heat", "Sb on Al's site in AlP, at each charge, as a scatterer of heat", "Sb on Al's site in different crystals, at a charge of 0, as a scatterer of heat"], "method": {"programs": "VASP 6.6.1 for the forces, phono3py 4.13 for three-phonon scattering and the Boltzmann equation, FourPhonon 1.3 for four-phonon scattering, and our own scripts for the sum over the three lowest branches, isotope scattering (by Tamura's formula), relaxations, force constants and T-matrix", "steps": ["The defect's spin and starting structure were taken from a separate search of ours in VASP, among several structures. By that search's energies in r²SCAN, set against HSE06's band edges, this is its stable charge for Fermi levels from 1.73 to 2.28 eV above the valence-band top, in a gap of 2.28 eV.", "It was relaxed in r²SCAN in supercells of 64 and 216 sites, and from r²SCAN's structure in HSE06 and in PBEsol in 64, each at that method's own lattice constants. Since one k-point can distort a defect in the small supercell, r²SCAN relaxed it there with 4 symmetric ones, and the force that one alone then leaves was taken out of the other two methods' relaxations. Its distances and stretching constants are given for the large supercell in r²SCAN, and for the small one in the other two.", "In each of those, force constants were calculated for the guest and its first neighbours, and for any far-moved or spin-bearing atoms and their neighbours, by moves of ±0.02 Å, with symmetry used for equivalent atoms. In r²SCAN's small supercell that was done for the nearest 17 atoms, out to about the second neighbours, and every method takes the outer ones' part from there. HSE06 and PBEsol take the change from the small supercell to the large one from r²SCAN. Further out, to about 11 Å, the change in the force constants comes from the defect's strain and the pure crystal's third-order constants.", "Each phonon's rate of scattering is the T-matrix's, which holds to all orders for one defect in an endless crystal (after Mingo and others, 2010). It's averaged over the defect's orientations, multiplied by the concentration, and added to the phonon's other rates. A rate that is given for a frequency is a weighted mean over the phonons within about 12% of it, each scaled to it as the fourth power (or within about 20% and as the square, for the pure crystal's). So near a sharp resonance it can be far from the rate at that very frequency. Mass and bonds interfere, so their separate parts don't add up to the whole. A resonance here is a frequency at which one scattering channel's phase shift rises through an odd multiple of π/2, where that channel scatters as strongly as it can. It may be sharp or very broad, and is counted only if the shift goes on by at least 0.1π before it falls back. The shifts are found with the crystal's spectrum smoothed over about 0.2% of its highest frequency, so a resonance that needs a sharper feature of that spectrum, such as a flat band's edge, isn't counted. In 200 tests on coarser grids of frequencies and wavevectors, 96% gave the same result within 3%. In the others the lowest resonance moved by up to 60%, or was found on only one grid.", "The pure crystal was relaxed in each method, at 0 K and with no thermal expansion. HSE06's was relaxed in r²SCAN with the hybrid's change in the forces and stress added, as found in a supercell of 64 atoms.", "Its harmonic force constants come from moving each atom by ±0.02 Å, in r²SCAN in a supercell of 216 atoms. HSE06's and PBEsol's are those, plus the method's own difference from r²SCAN in 64 atoms. Each supercell has one k-point, away from Γ, and a cutoff of 420 eV. The dipoles' long-range part has VASP's Born charges in PBEsol, and the electronic permittivity in r²SCAN from our DFT code. It's multiplied by 1.00 in HSE06 and 0.90 in PBEsol, as fitted to their distant force constants.", "Its third- and fourth-order constants were fitted to the forces in small, randomly shaken supercells, in r²SCAN and in PBEsol. HSE06 has no fit of its own. It takes r²SCAN's, with the third order multiplied by 1.00, the ratio of the two methods' cubic forces in one shaken supercell.", "The conductivity is the lattice's alone, with three-phonon, four-phonon and natural isotope scattering, and is a mean over directions unless one is named. Relaxation times were summed over a mesh of 29,791 wavevectors, except in the three lowest branches, which our own script summed over 6,000 distinct ones that crowd towards Γ. There the three- and four-phonon rates are interpolated, with the three-phonon ones near Γ calculated on meshes two and four times as fine. For longer waves than were calculated, both are taken to fall as the square of the frequency. What the full solution of the Boltzmann equation adds to the relaxation times' result was taken from a mesh of 9,261 wavevectors, and the tunnelling between branches was added."], "known_error": "This method missed our pass mark against measurements at 300 K. For 11 impurities that give few free carriers, r²SCAN's added thermal resistivity is typically off by a factor of 1.6, either way, where the mark was 1.5. The worst three are off by 2.5 to 3, and the conductivity itself typically by 22%. Of 21 pairs of their samples that differ clearly, 15 are in the right order. A twelfth impurity gave no result. The change in the force constants is cut off beyond the nearest atoms, in every method alike. Against r²SCAN's own forces for a frozen sound wave, on ten dopants, that put the bonds' part of the scattering off by about 10% in the middle of the acoustic band, and by a typical factor of 1.5 (2.7 at worst) at the lowest frequencies tested, either way. Against published calculations of 12 defects, r²SCAN's added resistivity is within 40% for nine. For three shallow dopants it's about two to four times smaller than theirs, which we haven't explained."}, "results": {"r²SCAN": {"mean_conductivity_at_300_K_W_per_m_K": {"pure": 107, "1e17 per cm³": 106, "1e18 per cm³": 99.5, "1e19 per cm³": 73.8, "1e20 per cm³": 30.7, "1e21 per cm³": 8.2}, "defects_per_cm3_that_lower_it_by": {"a tenth": 1.5e+18, "half": 2.9e+19}, "with_1e20_defects_per_cm3": {"fall_at_300_K_percent": 71, "added_thermal_resistivity_at_300_K_m_K_per_kW": 23, "conductivity_at_300_K_with_part_of_the_scattering_W_per_m_K": {"the change of mass alone": 47.7, "the change of the bonds alone": 38.5}, "other_conductivities_W_per_m_K": {"at 200 K": {"pure": 195, "with_defects": 38.1}, "at 400 K": {"pure": 73.8, "with_defects": 26.0}, "at 600 K": {"pure": 44.3, "with_defects": 19.9}, "with boundaries that limit free paths to 20 nm, at 300 K": {"pure": 14.5, "with_defects": 9.98}, "with boundaries that limit free paths to 100 nm, at 300 K": {"pure": 37.5, "with_defects": 17.2}, "with boundaries that limit free paths to 1000 nm, at 300 K": {"pure": 76.3, "with_defects": 22.5}}, "below_which_half_of_the_heat_is_carried_by_relaxation_times_at_300_K": {"frequency_THz": {"pure": 3.4}, "free_path_nm": {"pure": 190}}, "mean_scattering_rates_of_phonons_at_300_K_per_ns": {"1 THz": {"by_their_mass_alone": 0.52, "in_the_pure_crystal": 2.7}, "1.5 THz": {"by_their_mass_alone": 4.0, "in_the_pure_crystal": 5.5}, "2 THz": {"by_their_mass_alone": 28, "in_the_pure_crystal": 6.9}, "3 THz": {"by_their_mass_alone": 220, "in_the_pure_crystal": 25}, "4 THz": {"by_their_mass_alone": 73, "in_the_pure_crystal": 40}, "6 THz": {"by_their_mass_alone": 58, "in_the_pure_crystal": 56}}}, "lowest_resonance": {"frequency_THz": 1.5}, "the_guest's_neighbours": [{"to": "4 P", "distance_Å": 2.66, "stretching_constant_eV_per_Å2": 4.5}], "Al's_neighbours_in_the_pure_crystal": [{"to": "4 P", "distance_Å": 2.37, "stretching_constant_eV_per_Å2": 6.3}], "principal_stiffnesses_against_moving_that_atom_alone_eV_per_Å2": {"Sb": [9.0, 9.0, 9.0], "Al in the pure crystal": [11.3, 11.3, 11.3]}}, "HSE06": {"mean_conductivity_at_300_K_W_per_m_K": {"pure": 107, "1e17 per cm³": 106, "1e18 per cm³": 98.7, "1e19 per cm³": 71.5, "1e20 per cm³": 28.6, "1e21 per cm³": 7.17}, "defects_per_cm3_that_lower_it_by": {"a tenth": 1.4e+18, "half": 2.6e+19}, "with_1e20_defects_per_cm3": {"fall_at_300_K_percent": 73, "added_thermal_resistivity_at_300_K_m_K_per_kW": 26, "conductivity_at_300_K_with_part_of_the_scattering_W_per_m_K": {"the change of mass alone": 47.7, "the change of the bonds alone": 36.2}, "other_conductivities_W_per_m_K": {"at 200 K": {"pure": 194, "with_defects": 34.7}, "at 400 K": {"pure": 73.2, "with_defects": 24.4}, "at 600 K": {"pure": 44.3, "with_defects": 18.9}, "with boundaries that limit free paths to 20 nm, at 300 K": {"pure": 14.3, "with_defects": 9.77}, "with boundaries that limit free paths to 100 nm, at 300 K": {"pure": 36.7, "with_defects": 16.6}, "with boundaries that limit free paths to 1000 nm, at 300 K": {"pure": 75.0, "with_defects": 21.4}}, "below_which_half_of_the_heat_is_carried_by_relaxation_times_at_300_K": {"frequency_THz": {"pure": 3.2}, "free_path_nm": {"pure": 220}}, "mean_scattering_rates_of_phonons_at_300_K_per_ns": {"1 THz": {"by_their_mass_alone": 0.53, "in_the_pure_crystal": 2.7}, "1.5 THz": {"by_their_mass_alone": 4.2, "in_the_pure_crystal": 5.5}, "2 THz": {"by_their_mass_alone": 30, "in_the_pure_crystal": 6.8}, "3 THz": {"by_their_mass_alone": 200, "in_the_pure_crystal": 24}, "4 THz": {"by_their_mass_alone": 70, "in_the_pure_crystal": 42}, "6 THz": {"by_their_mass_alone": 56, "in_the_pure_crystal": 55}}}, "lowest_resonance": {"frequency_THz": 1.3}, "the_guest's_neighbours": [{"to": "4 P", "distance_Å": 2.64, "stretching_constant_eV_per_Å2": 4.9}], "Al's_neighbours_in_the_pure_crystal": [{"to": "4 P", "distance_Å": 2.37, "stretching_constant_eV_per_Å2": 6.5}], "principal_stiffnesses_against_moving_that_atom_alone_eV_per_Å2": {"Sb": [9.4, 9.4, 9.4], "Al in the pure crystal": [11.4, 11.4, 11.4]}}, "PBEsol": {"mean_conductivity_at_300_K_W_per_m_K": {"pure": 84.3, "1e17 per cm³": 83.4, "1e18 per cm³": 78.1, "1e19 per cm³": 58.6, "1e20 per cm³": 27.5, "1e21 per cm³": 8.11}, "defects_per_cm3_that_lower_it_by": {"a tenth": 1.5e+18, "half": 3.4e+19}, "with_1e20_defects_per_cm3": {"fall_at_300_K_percent": 67, "added_thermal_resistivity_at_300_K_m_K_per_kW": 24, "conductivity_at_300_K_with_part_of_the_scattering_W_per_m_K": {"the change of mass alone": 40.6, "the change of the bonds alone": 33.1}, "other_conductivities_W_per_m_K": {"at 200 K": {"pure": 153, "with_defects": 35.6}, "at 400 K": {"pure": 57.6, "with_defects": 22.6}, "at 600 K": {"pure": 34.6, "with_defects": 16.7}, "with boundaries that limit free paths to 20 nm, at 300 K": {"pure": 12.0, "with_defects": 8.65}, "with boundaries that limit free paths to 100 nm, at 300 K": {"pure": 28.6, "with_defects": 14.7}, "with boundaries that limit free paths to 1000 nm, at 300 K": {"pure": 57.2, "with_defects": 19.6}}, "below_which_half_of_the_heat_is_carried_by_relaxation_times_at_300_K": {"frequency_THz": {"pure": 2.6}, "free_path_nm": {"pure": 310}}, "mean_scattering_rates_of_phonons_at_300_K_per_ns": {"1 THz": {"by_their_mass_alone": 0.68, "in_the_pure_crystal": 3.0}, "1.5 THz": {"by_their_mass_alone": 6.0, "in_the_pure_crystal": 6.0}, "2 THz": {"by_their_mass_alone": 57, "in_the_pure_crystal": 7.8}, "3 THz": {"in_the_pure_crystal": 37}, "4 THz": {"by_their_mass_alone": 48}, "6 THz": {"by_their_mass_alone": 40, "in_the_pure_crystal": 87}}}, "lowest_resonance": {"frequency_THz": 1.4}, "the_guest's_neighbours": [{"to": "4 P", "distance_Å": 2.64, "stretching_constant_eV_per_Å2": 4.8}], "Al's_neighbours_in_the_pure_crystal": [{"to": "4 P", "distance_Å": 2.37, "stretching_constant_eV_per_Å2": 6.3}], "principal_stiffnesses_against_moving_that_atom_alone_eV_per_Å2": {"Sb": [8.8, 8.8, 8.8], "Al in the pure crystal": [10.8, 10.8, 10.8]}}}, "structure": {"host": {"cell_in_Å": {"r²SCAN": {"a": 5.473}, "HSE06": {"a": 5.47}, "PBEsol": {"a": 5.471}}, "sites_in_r²SCAN": [["Al", "4a", 0.0, 0.0, 0.0], ["P", "4c", 0.25, 0.25, 0.25]], "starting_structure": "a measured one from the Crystallography Open Database"}, "the_guest's_place_in_r²SCAN_as_fractions_of_the_cell": [0.0, 0.0, 0.0], "nearby_atoms_in_r²SCAN_in_Å_from_the_guest_with_x_along_a_and_y_in_the_plane_of_a_and_b": [["Sb", 0.0, 0.0, 0.0], ["P", 1.54, 1.54, 1.54], ["P", -1.54, -1.54, 1.54], ["P", -1.54, 1.54, -1.54], ["P", 1.54, -1.54, -1.54], ["Al", 2.79, 2.79, 0.0], ["Al", -2.79, -2.79, 0.0], ["Al", -2.79, 0.0, -2.79], ["Al", 0.0, 2.79, -2.79], ["Al", 2.79, 0.0, 2.79], ["Al", 0.0, -2.79, 2.79], ["Al", 2.79, -2.79, 0.0], ["Al", 0.0, -2.79, -2.79], ["Al", 2.79, 0.0, -2.79], ["Al", -2.79, 2.79, 0.0], ["Al", -2.79, 0.0, 2.79], ["Al", 0.0, 2.79, 2.79]]}, "notes": {"on all the methods": ["These values are for this defect alone, spread at random, with no clusters or precipitates. The higher concentrations may be far more than the crystal can dissolve.", "Spin–orbit coupling is left out.", "In r²SCAN, the added resistivity at 1e20 per cm³ changes by under 0.1% without the finest mesh of wavevectors, by relaxation times, and by 0.87% if the second neighbours' own force constants come from the strain alone.", "In the small supercell, one k-point leaves a force of up to 0.32 eV/Å in r²SCAN on the structure that was relaxed with several. So the defect feels its periodic images strongly there, and the other methods' differences from r²SCAN are less sure.", "The pure crystal's own force constants and scattering rates were calculated once beforehand, in 86 core-hours, which the runs below leave out."], "on r²SCAN": ["Left free, it lost some of the symmetry of r²SCAN's structure in the small supercell, but gained only 10 meV by that. The single k-point lacks that symmetry too and is the likely cause, so it was relaxed again with the symmetry held, and that is the structure used."], "on HSE06": ["Harmonic force constants describe that poorly, so these values are rough.", "Force constants that should be equal differ from their mean by up to 0.41 eV/Å², or 3.4% of a host atom's stiffness, so they are rough.", "Left free, it lost some of the symmetry of r²SCAN's structure in the small supercell, but gained only 7 meV by that. The single k-point lacks that symmetry too and is the likely cause, so it was relaxed again with the symmetry held, and that is the structure used."], "on PBEsol": ["Force constants that should be equal differ from their mean by up to 0.35 eV/Å², or 3.1% of a host atom's stiffness, so they are rough.", "Left free, it lost some of the symmetry of r²SCAN's structure in the small supercell, but gained only 3 meV by that. The single k-point lacks that symmetry too and is the likely cause, so it was relaxed again with the symmetry held, and that is the structure used."]}, "run_times": ["r²SCAN relaxation in VASP, 3 runs (64 to 216 atoms): 773 to 1,210 s each on 32 vCPUs (AMD EPYC, Intel Xeon).", "r²SCAN relaxation in VASP (64 atoms): 28 s on 16 vCPUs (AMD EPYC).", "r²SCAN force constants in VASP (64 atoms): 335 s on 16 vCPUs (AMD EPYC).", "the change in the force constants, and the supercell's stability, 4 runs: 1 to 3 s each on 4 vCPUs (AMD EPYC).", "r²SCAN force constants in VASP, 2 runs (216 atoms): 1,232 to 1,319 s each on 32 vCPUs (AMD EPYC, Intel Xeon).", "the change in the force constants, matched between the supercells, 3 runs: 1 to 2 s each on 4 vCPUs (Intel Xeon).", "the T-matrix, and the Boltzmann equation in phono3py, 3 runs: 328 to 361 s each on 16 vCPUs (Intel Xeon).", "the scattering's phase shifts, for any resonances, 3 runs: 97 to 114 s each on 16 vCPUs (AMD EPYC, Intel Xeon).", "HSE06 relaxation in VASP, 2 runs (64 atoms): 239 to 747 s each on 16 vCPUs (AMD EPYC).", "HSE06 force constants in VASP (64 atoms): 987 s on 16 vCPUs (AMD EPYC).", "PBEsol relaxation in VASP, 2 runs (64 atoms): 51 to 108 s each on 16 vCPUs (AMD EPYC).", "PBEsol force constants in VASP (64 atoms): 141 s on 16 vCPUs (AMD EPYC)."]}